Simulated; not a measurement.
{"formula": "BaPdO3", "space_group": "P6_3mc", "property": "relaxed structure and formation energy", "method": {"name": "r²SCAN", "program": "dft", "known_error": "On oxides and halides in our tests, it missed measured formation enthalpies by 0.07 eV per atom and volumes by 1% on average. Its competing phases and elements may have used one too. Put on one zero, their energies agreed within 0.13 meV per atom in nine of ten, but about one magnetic run in fifty ended in another state."}, "notes": ["A learned potential took the relaxation's first steps, and DFT finished it. No distortion of lower symmetry was looked for, except any that an order of spins or orbitals brings, so the crystal may be unstable against one.", "The hull is built from a list of measured and predicted phases of these elements, in the same method. Most of those were relaxed by a learned potential and then loosely by DFT, which in a few left the potential's cell as it was.", "In our tests the cohesive energies of 22 transition metals missed by 0.4 eV per atom on average, and a compound carries its elements' errors in proportion.", "The formation energy is relative to bcc Ba, fcc Pd (ferromagnetic in r²SCAN, unlike the real metal; the moments lower that metal by about 10 meV per Pd atom) and O₂ molecules.", "In our tests on compounds of Rh, Ir, Pd, Pt or Au with oxygen or a halogen, the gap in r²SCAN was typically 30 to 50% narrower than HSE06's, which may itself be too wide."], "values": {"formation_energy_eV_per_atom": -1.648, "energy_above_hull_meV_per_atom": 16, "cohesive_energy_eV_per_atom": 4.58, "band_gap_eV": 1.94, "gap_is_direct": false, "least_direct_gap_eV": 2.09, "density_g_per_cm3": 6.42, "volume_Å3_per_atom": 15.09, "magnetic_order": "none", "dimensions_of_bonding": 3, "is_polar": true, "nearest_neighbours_Å": {"Pd–O": 2.01, "Ba–O": 2.79}, "neighbours": {"Ba": "12 O (3 at 2.79, 6 at 2.91 and 3 at 3.66 Å) and 3 Pd at 3.40 Å [BaO₁₂ anticuboctahedron]", "Pd": "6 O (3 at 2.01 and 3 at 2.02 Å) [PdO₆ octahedron, angles 81 to 99°]", "O": "2 Pd at 2.01 and 2.02 Å (83° apart) and 4 Ba (1 at 2.79, 2 at 2.91 and 1 at 3.66 Å)"}, "shortest_distances_of_other_pairs_Å": {"Pd–Pd": 2.66}, "lowest_mixture_of_other_formulas": [{"formula": "Ba6Pd5O15", "space_group": "C2", "share_of_atoms": 0.847, "formation_energy_eV_per_atom": -1.802, "structure_is_by_analogy": true}, {"formula": "BaPd8O16", "space_group": "P2/c", "share_of_atoms": 0.116, "formation_energy_eV_per_atom": -0.733, "structure_is_by_analogy": true}, {"formula": "O2", "space_group": "C2/m", "share_of_atoms": 0.037, "formation_energy_eV_per_atom": -0.028, "structure_is_from": "the Materials Project"}], "energy_above_that_mixture_meV_per_atom": -37}, "structure": {"cell": {"a": 5.72, "c": 5.326}, "sites": [["Ba", "2b", "1/3", "2/3", 0], ["Pd", "2a", 0, 0, 0.1528], ["O", "6c", 0.1525, 0.8475, 0.401]], "relaxed_in": "r²SCAN", "before_relaxation": {"source": "a calculated one from the Open Quantum Materials Database", "space_group": "P6_3mc", "cell": {"a": 5.711, "c": 5.395}, "sites": [["Ba", "2b", "1/3", "2/3", 0], ["Pd", "2a", 0, 0, 0.152], ["O", "6c", 0.1546, 0.8454, 0.3997]]}}, "notes_on_the_results": {"notes": ["Through its 12 O, Ba shares faces with 8 Ba and 6 Pd, and corners with 6 Ba and 6 Pd. Through its 6 O, Pd shares faces with 6 Ba and 2 Pd, and corners with 6 Ba.", "The crystal lies 16 meV per atom above another structure of this formula, one built by analogy with a form of BaMnO₃, in space group P6_3cm. That structure has a formation energy of −1.664 eV per atom and 15.1 Å³ per atom, and is listed with 30 atoms in its primitive cell. On its own mesh of k-points, that structure's gap is 1.9 eV in r²SCAN.", "The relaxed crystal is itself among the listed phases, one from OQMD.", "No moments survive from a start with parallel spins.", "The band gap is indirect, from a point near k = (0.29, 0, 0) to a point near k = (0.5, 0, 0.38). The least direct gap lies at M. Here k is in the reciprocal axes of the conventional cell."]}, "run_times": {"relaxation_and_ground_state": ["The learned potential PET-MAD, first guess at the structure, which DFT may not use (10 atoms): 13 s on 4 vCPUs (AMD EPYC).", "r²SCAN single point, 2 runs (10 atoms): 12 s (80 k-points, spin-polarised) and 14 s (7×7×7 k-mesh) on 4 vCPUs (AMD EPYC).", "r²SCAN relaxation (10 atoms, 80 k-points, 6 steps): 13 s on 4 vCPUs (AMD EPYC).", "r²SCAN single point with band energies, 2 runs (10 atoms, 80 k-points): 13 s (bands at 48 k-points) and 17 s (bands at 62 k-points) on 4 vCPUs (AMD EPYC).", "Together these used 5.5 vCPU-minutes."]}}